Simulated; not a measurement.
{"material": "amorphous Hf₃₇La₃₇Ti₂₆ oxide", "family": "amorphous high-κ oxides", "design": {"base": "Hf", "second": "Ti", "second_percent": 26, "third": "La", "third_percent": 37, "fourth": null, "fourth_percent": 0, "nitrogen": 0}, "nominal_atomic_percent": {"Hf": 13.14, "La": 13.14, "O": 64.48, "Ti": 9.24}, "method": "One cell of this glass, which learned potentials quenched from the melt and DFT then relaxed. One cell's values scatter about the glass's. Springs kept the hot anions from pairing. So fast a quench leaves more disorder than a real glass has, and the composition may really crystallise or unmix. VASP then calculated the cells in r²SCAN+rVV10 at one k-point, without spin. A cell counts as relaxed if no force is over 0.15 eV/Å. A learned potential proposes how the ions follow a strain or a field, and directions in which it slides are pinned. That can leave one cell's modulus a fifth too high. The moduli are Voigt's averages, an upper bound. Neighbours are counted within 1.32 times the cation's usual distance to its three nearest anions, and their means are over the cations. The mean bond length averages each kind of bond's median. The formation energy is from the elements' crystals and molecules, whose runs had their own cutoff and k-meshes, with no correction. The electrons' responses are plain r²SCAN's. The spectrum is of independent electrons on a finer mesh, with the empty bands raised by HSE06's shift. Tauc's line is fitted where α is 30,000 to 200,000 per cm, and no gap is given where it ends well below the cells' lowest transitions. The index is at 633 nm, from ε∞ in a finite field, with that spectrum's dispersion.", "check_against_measurements": {"summary": "Against measurements on dense films and bulk glasses of oxides and oxynitrides, this method's mean error, and its root-mean-square error in a change, were: density 1% low and 5% (45 cases); Young's modulus 18% low and 21% (29 cases); index 1% high and 3% (34 cases); dielectric constant κ 3% low and 37% (76 cases); Tauc gap 13% low and 23% (31 cases, and 1 with no value). Over amorphous materials of all sorts, they were 1% high and 2% for 50 bond lengths, and 1% high and 13% for 53 coordination numbers. No formation energy or thermal conductivity was compared.", "properties": {"density": {"bar": "met", "least_change_taken_as_resolved": "12%"}, "Young's modulus": {"bar": "missed, with an error in a change of 21% (23% among films), against a bar of 11% and 64% for predicting no change", "least_change_taken_as_resolved": "26%"}, "refractive index": {"bar": "missed, with an error in a change of 4.1% among films, against a bar of 3.5% and 19% for predicting no change", "least_change_taken_as_resolved": "7%"}, "dielectric constant κ": {"bar": "missed, with an error in a change of 37% (45% among films), against a bar of 15% and 90% for predicting no change", "least_change_taken_as_resolved": "57%"}, "Tauc gap": {"bar": "missed, with an error in a change of 23%, against a bar of 9% and 39% for predicting no change", "least_change_taken_as_resolved": "26%"}, "mean bond length": {"bar": "missed, with an error in a change of 2.7% among films, against a bar of 2% and 22% for predicting no change", "least_change_taken_as_resolved": "4%"}, "mean coordination number": {"bar": "missed, with an error in a change of 13% (15% among films), against a bar of 10% and 69% for predicting no change", "least_change_taken_as_resolved": "17%"}}}, "known_limit": "In the comparison with measurements, five of nine films with much La or Zr had a calculated κ of 1.6 to 1.8 times the measured one, though two of LaLuO₃ had a third too little. So a rise in κ that comes from adding either may not be real.", "atoms_in_the_cell": {"Hf": 13, "La": 12, "O": 64, "Ti": 10}, "density_g_per_cm3": 6.8, "youngs_modulus_gpa": 113.409, "mean_coordination": 6.514, "mean_bond_length_angstrom": 2.23, "formation_energy_ev_per_atom": -3.643, "static_dielectric_constant": 26.092, "refractive_index": 2.14, "tauc_gap_ev": 4.356, "bulk_modulus_gpa": 96.655, "shear_modulus_gpa": 43.47, "electronic_dielectric_constant": 4.413, "hse06_gap_between_levels_at_gamma_ev": 4.228, "failures": [], "structure_from_the_learned_potential": {"cubic_cell_side_angstrom": 11.057, "positions_angstrom": {"Hf": [[1.878, 5.838, 6.509], [8.472, 1.955, 6.531], [9.631, 4.63, 5.261], [5.923, 10.741, 6.214], [1.696, 1.093, 0.861], [8.377, 4.79, 1.566], [9.633, 6.358, 7.983], [6.443, 6.03, 7.158], [7.257, 1.896, 3.486], [9.627, 10.02, 7.239], [3.629, 10.959, 9.681], [2.119, 5.463, 9.689], [6.008, 6.536, 0.976]], "La": [[1.152, 5.01, 2.792], [7.786, 7.191, 3.886], [7.786, 9.344, 0.786], [2.492, 10.634, 6.197], [4.591, 10.295, 2.629], [0.46, 2.267, 8.175], [4.745, 3.304, 0.863], [4.163, 3.051, 7.829], [0.263, 1.432, 3.795], [0.864, 8.627, 9.286], [4.556, 5.288, 4.153], [0.418, 8.958, 2.035]], "O": [[0.26, 7.357, 3.753], [9.802, 3.58, 7.044], [8.157, 3.277, 4.981], [5.626, 7.677, 8.04], [10.41, 4.964, 1.234], [2.491, 6.9, 8.325], [9.049, 0.85, 4.218], [7.951, 5.611, 8.818], [0.804, 2.812, 1.637], [9.404, 8.266, 8.233], [4.018, 6.094, 1.813], [6.138, 6.513, 5.243], [10.577, 10.781, 8.923], [10.202, 0.916, 6.577], [0.155, 6.309, 9.129], [2.139, 1.664, 5.187], [6.736, 7.879, 10.474], [7.163, 10.981, 2.701], [8.037, 6.828, 1.368], [9.583, 9.129, 5.382], [4.161, 5.976, 6.683], [2.246, 7.874, 5.95], [0.915, 9.934, 4.348], [3.243, 3.464, 2.905], [6.774, 1.318, 5.48], [7.737, 10.926, 7.456], [1.787, 10.534, 10.616], [4.462, 6.888, 10.535], [10.938, 6.188, 6.289], [6.428, 5.191, 2.537], [2.558, 1.016, 8.268], [5.863, 8.246, 2.106], [0.781, 3.987, 10.049], [7.001, 9.519, 4.963], [4.03, 9.263, 0.126], [8.923, 3.681, 10.618], [9.073, 5.372, 3.468], [1.991, 4.235, 7.742], [8.366, 6.067, 6.287], [8.215, 2.868, 2.101], [1.773, 6.991, 0.194], [2.315, 5.374, 4.695], [6.127, 4.211, 7.918], [5.337, 1.912, 2.845], [7.932, 2.275, 8.441], [3.604, 4.197, 10.001], [0.546, 9.381, 7.021], [5.221, 0.717, 7.935], [4.416, 0.294, 4.808], [5.795, 10.405, 9.96], [0.073, 3.686, 4.359], [3.551, 1.404, 0.008], [10.985, 0.171, 1.54], [4.5, 9.228, 6.157], [2.566, 0.664, 2.586], [10.174, 9.244, 0.012], [8.327, 0.281, 10.492], [0.011, 1.675, 10.496], [6.09, 2.289, 10.046], [2.793, 8.624, 2.381], [6.612, 4.714, 0.006], [4.447, 3.188, 5.369], [9.079, 9.101, 2.769], [3.478, 9.231, 8.548]], "Ti": [[8.389, 10.225, 3.997], [10.7, 3.45, 0.213], [7.409, 3.921, 9.51], [3.686, 2.116, 4.146], [6.815, 0.828, 9.234], [3.311, 7.622, 0.976], [3.852, 7.823, 7.13], [10.131, 0.022, 10.659], [0.387, 8.43, 5.203], [5.194, 8.423, 9.774]]}}, "structure_relaxed_by_dft": {"cubic_cell_side_angstrom": 11.027, "positions_angstrom": {"Hf": [[1.875, 5.82, 6.489], [8.464, 1.946, 6.473], [9.607, 4.632, 5.235], [5.901, 10.723, 6.196], [1.695, 1.1, 0.859], [8.368, 4.789, 1.55], [9.594, 6.339, 7.958], [6.417, 6.004, 7.141], [7.239, 1.91, 3.468], [9.605, 9.997, 7.222], [3.618, 10.914, 9.665], [2.122, 5.449, 9.664], [5.978, 6.506, 0.973]], "La": [[1.168, 4.999, 2.768], [7.768, 7.183, 3.892], [7.778, 9.292, 0.773], [2.476, 10.585, 6.192], [4.586, 10.264, 2.627], [0.457, 2.256, 8.158], [4.738, 3.291, 0.875], [4.137, 3.034, 7.801], [0.275, 1.433, 3.795], [0.831, 8.597, 9.271], [4.559, 5.257, 4.142], [0.441, 8.952, 2.035]], "O": [[0.255, 7.338, 3.729], [9.762, 3.568, 7.014], [8.128, 3.281, 4.943], [5.619, 7.661, 8.014], [10.389, 4.975, 1.198], [2.479, 6.889, 8.297], [9.01, 0.868, 4.262], [7.911, 5.598, 8.783], [0.789, 2.808, 1.645], [9.392, 8.25, 8.236], [3.991, 6.04, 1.794], [6.093, 6.543, 5.24], [10.546, 10.763, 8.899], [10.208, 0.908, 6.557], [0.158, 6.261, 9.084], [2.137, 1.667, 5.204], [6.72, 7.815, 10.447], [7.159, 10.972, 2.667], [8.011, 6.811, 1.367], [9.527, 9.08, 5.372], [4.145, 5.931, 6.699], [2.25, 7.853, 5.926], [0.877, 9.912, 4.343], [3.216, 3.441, 2.895], [6.729, 1.342, 5.455], [7.717, 10.886, 7.406], [1.772, 10.485, 10.62], [4.433, 6.874, 10.506], [10.904, 6.183, 6.264], [6.417, 5.16, 2.538], [2.533, 1.002, 8.263], [5.836, 8.222, 2.106], [0.81, 3.97, 10.046], [6.952, 9.512, 4.914], [4.026, 9.243, 0.115], [8.906, 3.673, 10.549], [9.064, 5.356, 3.44], [1.979, 4.221, 7.729], [8.334, 6.051, 6.254], [8.224, 2.858, 2.078], [1.747, 6.972, 0.211], [2.322, 5.401, 4.667], [6.115, 4.177, 7.893], [5.322, 1.915, 2.834], [7.91, 2.248, 8.397], [3.601, 4.177, 9.985], [0.541, 9.337, 6.999], [5.205, 0.722, 7.927], [4.396, 0.293, 4.793], [5.796, 10.342, 9.905], [0.088, 3.687, 4.355], [3.561, 1.377, 0.038], [10.941, 0.186, 1.551], [4.486, 9.222, 6.161], [2.537, 0.655, 2.597], [10.143, 9.221, 0.019], [8.299, 0.273, 10.452], [0.028, 1.67, 10.472], [6.097, 2.288, 10.032], [2.809, 8.6, 2.378], [6.605, 4.71, 0.008], [4.439, 3.182, 5.35], [9.06, 9.08, 2.758], [3.444, 9.212, 8.516]], "Ti": [[8.359, 10.212, 3.973], [10.665, 3.443, 0.214], [7.37, 3.895, 9.473], [3.668, 2.099, 4.141], [6.817, 0.834, 9.201], [3.302, 7.596, 0.964], [3.839, 7.801, 7.119], [10.105, 0.025, 10.641], [0.367, 8.394, 5.193], [5.206, 8.415, 9.741]]}}, "run_times": ["melt and quench on the learned potential PET-MAD-S 1.6 (with VASP's single points, to correct its pressure), 6 runs (96 to 101 atoms): 7,061 to 16,540 s each on 4 vCPUs (AMD EPYC).", "r²SCAN+rVV10 relaxation in VASP, 6 runs (96 to 101 atoms): 492 to 1,978 s each on 16 vCPUs (AMD EPYC, Intel Xeon).", "r²SCAN response to a field in VASP, 4 runs (96 to 101 atoms): 2,241 to 3,707 s each on 16 vCPUs (AMD EPYC).", "r²SCAN+rVV10 force constants in VASP, 4 runs (96 to 101 atoms): 1,373 to 2,384 s each on 16 vCPUs (AMD EPYC, Intel Xeon).", "r²SCAN+rVV10 elastic constants in VASP, 6 runs (96 to 101 atoms): 1,889 to 9,159 s each on 16 vCPUs (AMD EPYC).", "HSE06 levels in VASP, 4 runs (96 to 101 atoms): 380 to 582 s each on 16 vCPUs (AMD EPYC).", "r²SCAN optical spectrum in VASP, 4 runs (96 to 101 atoms): 851 to 1,407 s each on 16 vCPUs (AMD EPYC, Intel Xeon)."]}